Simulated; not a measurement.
{"formula": "Ag2Cu2F5", "space_group": "Imma", "property": "relaxed structure and formation energy", "method": {"name": "r²SCAN+U (U = 3 eV on Cu)", "program": "dft", "known_error": "On oxides, oxysalts and halides of mono- and divalent Cu in our tests, each left out of the fit of its elements' energies, it missed measured formation enthalpies by 0.02 eV per atom on average. Its competing phases and elements may have used any of our builds. Put on one zero, their energies agreed within 0.13 meV per atom in nine of ten, but about one magnetic run in fifty ended in another state."}, "notes": ["The hull is built from a list of measured and predicted phases of these elements, in the same method. Most of those were relaxed by a learned potential and then loosely by DFT, which in a few left the potential's cell as it was.", "The energies of the metals with a U, and of O₂, F₂ and Cl₂, each have a shift that is fitted to measured formation enthalpies.", "A label such as Cu1 counts that element's sites, in the structure's order.", "The formation energy is relative to fcc Ag, Cu's fitted energy and F₂'s fitted energy.", "Our list of phases has no other structure of this formula, so none was compared.", "In our tests on five chlorides and bromides, the gap in r²SCAN with a U was up to 1.5 eV too narrow. We have tested no fluoride, whose gap may be several eV too narrow.", "r²SCAN+U can choose the wrong magnetic order, or give one to a crystal that really has none.", "Where Cu is beyond divalent, the gap and the moments can be false: r²SCAN with a U gave both to LaCuO₃, whose films are paramagnetic metals (Wang et al., arXiv:2504.07369, 2025)."], "caution": "Some of these results are doubtful; see the notes after them.", "structure": {"cell": {"a": 5.339, "b": 16.091, "c": 5.344}, "sites": [["Ag", "8h", 0, 0.1493, 0.4664], ["Cu", "4a", 0, 0, 0], ["Cu", "4e", 0, 0.25, 0.899], ["F", "4c", 0.25, 0.25, 0.25], ["F", "8g", 0.25, 0.0282, 0.25], ["F", "8h", 0, 0.1311, 0.9046]], "relaxed_in": "r²SCAN+U (U = 3 eV on Cu)", "before_relaxation": {"source": "a calculated one from the Alexandria database", "space_group": "Cm", "cell": {"a": 7.723, "b": 16.489, "c": 5.403, "beta": 133.25}, "sites": [["Ag", "4b", 0, 0.0908, 0], ["Ag", "4b", 0.0536, 0.3757, 0.938], ["Cu", "2a", 0.1103, 0, 0.6618], ["Cu", "2a", 0.5525, 0, 0.4027], ["Cu", "4b", 0.0766, 0.2502, 0.4972], ["F", "2a", 0.313, 0, 0.4485], ["F", "2a", 0.7119, 0, 0.2217], ["F", "4b", 0.0832, 0.3831, 0.4372], ["F", "4b", 0.1127, 0.1133, 0.6599], ["F", "4b", 0.3239, 0.2244, 0.4922], ["F", "4b", 0.3344, 0.2813, 0.0013]]}}, "values": {"formation_energy_eV_per_atom": -1.415, "energy_above_hull_meV_per_atom": 122, "band_gap_eV": 0.53, "gap_is_direct": false, "least_direct_gap_eV": 0.8, "density_g_per_cm3": 6.33, "volume_Å3_per_atom": 12.75, "magnetic_order": "antiferromagnetic", "kind_of_order_is_decided_in_this_method": true, "net_moment_μB_per_formula_unit": 0.0, "dimensions_of_bonding": 3, "is_polar": false, "nearest_neighbours_Å": {"Cu–F": 1.91, "Ag–F": 2.36}, "neighbours": {"Ag": "7 F at 2.36 to 2.77 Å and 1 Cu at 2.82 Å [1 more F at 3.02 Å]", "Cu1": "6 F (4 at 1.94 and 2 at 2.17 Å) [CuF₆ octahedron, uneven bonds, angles 86 to 94°]", "Cu2": "4 F (2 at 1.91 and 2 at 2.30 Å, the nearest two 178° apart) and 2 Ag at 2.82 Å [CuF₄, with angles of 71, 89 and 178°]", "F1": "2 Cu at 2.30 Å and 4 Ag at 2.40 Å", "F2": "2 Cu at 1.94 Å (153° apart) and 2 Ag at 2.63 Å", "F3": "2 Cu at 1.91 and 2.17 Å and 3 Ag (1 at 2.36 and 2 at 2.77 Å)"}, "shortest_distances_of_other_pairs_Å": {"Cu–Cu": 3.11, "Ag–Ag": 3.24}, "lowest_mixture_of_other_formulas": [{"formula": "CuF2", "space_group": "P2_1/c", "share_of_atoms": 0.667, "formation_energy_eV_per_atom": -1.878, "structure_is_from": "the Materials Project"}, {"formula": "Ag2F", "space_group": "P-3m1", "share_of_atoms": 0.333, "formation_energy_eV_per_atom": -0.854, "structure_is_from": "the Materials Project"}], "energy_above_that_mixture_meV_per_atom": 122}, "notes_on_the_results": {"notes": ["DFT reaches this structure both by itself and after a learned potential has taken the relaxation's first steps. No distortion of lower symmetry was looked for, except any that an order of spins or orbitals brings, so the crystal may be unstable against one.", "The crystal's relaxation began in space group Cm with 18 atoms in the primitive cell, and ended within 0.03 Å of the higher symmetry of space group Imma.", "Through its 7 F, Ag shares edges with 5 Ag and 6 Cu, and corners with 4 Ag and 2 Cu. Through its 6 F, Cu1 shares edges with 6 Ag, and corners with 2 Ag and 6 Cu (Cu–F–Cu 153 to 167°). Through its 4 F, Cu2 shares edges with 6 Ag, and corners with 2 Ag and 4 Cu (Cu–F–Cu 167 to 180°).", "Occupations of the d shells' natural orbitals, out of 1 for each spin, with U = 3 eV on Cu: Cu2, 1.00 × 2, 0.99 × 2, 0.89 in both spins; Cu1, majority 1.00 × 2, 0.99 × 3 and minority 1.00 × 3, 0.99, 0.20.", "The electrons with a U may settle in several states, and this is the lowest that a search found in this cell.", "The band gap is indirect, from the zone-boundary point k = (0, 1, 0) to the zone-boundary point k = (0.5, 0, 0.5). The least direct gap lies at Γ. Here k is in the reciprocal axes of the conventional cell."]}, "run_times": {"relaxation_and_ground_state": ["The learned potential PET-MAD, first guess at the structure, which DFT may not use (18 atoms): 13 s on 4 vCPUs (AMD EPYC).", "r²SCAN+U single point, 6 runs (18 atoms, spin-polarised): from 37 s (24 k-points, light settings) to 71 s (36 k-points) on 4 vCPUs (Intel Xeon), summing to 5.1 min.", "r²SCAN+U single point, 16 runs (light settings): from 16 s (18 atoms, 144 k-points) to 2.4 min (36 atoms, 72 k-points, spin-polarised) on 16 vCPUs, summing to 17 min.", "r²SCAN+U search for the lowest filling of the orbitals, 3 runs (18 atoms, spin-polarised, light settings): from 56 s to 5.3 min (both of those: 12 k-points) on 4 vCPUs (Intel Xeon), summing to 10 min.", "r²SCAN+U relaxation, 9 runs: from 27 s (18 atoms, 189 k-points, 8 steps) to 5.5 min (36 atoms, 100 k-points, spin-polarised, 2 steps) on 16 vCPUs, summing to 22 min.", "r²SCAN+U single point with band energies, 2 runs (18 atoms, 189 k-points, spin-polarised): 69 s (bands at 43 k-points) and 3.1 min (bands at 275 k-points) on 16 vCPUs (Intel Xeon).", "Together these used 13 vCPU-hours."]}}